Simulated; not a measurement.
{"formula": "LaSc4Se6", "space_group": "Cmcm", "property": "electric field gradients and quadrupole couplings", "method": {"name": "r²SCAN", "program": "dft", "known_error": "In our tests on 74 crystals, 83 quadrupole couplings of various elements lay typically 10% from the measured ones, and within 25% four times in five, though small ones can be far off."}, "notes": ["The gradients are for atoms at rest. Vzz is the tensor's principal value of largest size. A coupling is the size of eQVzz/h, for the isotope's tabulated quadrupole moment Q (Stone, IAEA, INDC(NDS)-0833, 2021). A site's number counts its element's sites in the structure's order."], "caution": "Some of these results are doubtful; see the notes after them.", "structure": {"cell": {"a": 3.929, "b": 12.754, "c": 19.952}, "sites": [["La", "4c", 0, 0.1551, 0.25], ["Sc", "8f", 0, 0.0943, 0.623], ["Sc", "8f", 0, 0.3571, 0.5381], ["Se", "4a", 0, 0, 0], ["Se", "4c", 0, 0.83, 0.25], ["Se", "8f", 0, 0.2677, 0.0877], ["Se", "8f", 0, 0.4573, 0.6585]], "relaxed_in": "r²SCAN", "starting_structure": "a calculated one from the Alexandria database"}, "values": {"sites": {"La": {"Vzz_1e21_V_per_m2": 12.3, "asymmetry": 0.7, "isotope": "139La", "quadrupole_coupling_size_MHz": 61.1, "highest_NQR_line_MHz": 12.4}, "Sc1": {"Vzz_1e21_V_per_m2": -0.45, "asymmetry": 0.98, "isotope": "45Sc", "quadrupole_coupling_size_MHz": 2.41, "highest_NQR_line_MHz": 0.464}, "Sc2": {"Vzz_1e21_V_per_m2": -1.67, "asymmetry": 0.16, "Vzz_axis": "towards a neighbouring Se", "isotope": "45Sc", "quadrupole_coupling_size_MHz": 8.88, "highest_NQR_line_MHz": 1.9}, "Se1": {"Vzz_1e21_V_per_m2": -2.7, "asymmetry": 0.02}, "Se2": {"Vzz_1e21_V_per_m2": -5.53, "asymmetry": 0.51}, "Se3": {"Vzz_1e21_V_per_m2": -1.65, "asymmetry": 0.13}, "Se4": {"Vzz_1e21_V_per_m2": -3.59, "asymmetry": 0.18}}}, "ground_state": {"method": "r²SCAN", "program": "dft", "energy_above_hull_meV_per_atom": 18, "magnetic_order": "none"}, "notes_on_the_results": {"notes": ["At Sc1, a coarser mesh of k-points changes the gradient by 12%.", "At La, Se1, Se2, Se3 and Se4, a coarser mesh of k-points may change the gradient by up to a quarter, or by 0.04 × 10²¹ V/m² where it is small.", "Where the asymmetry is near 1, Vzz's sign and axis say little."]}, "run_times": {"this_property": ["r²SCAN single point with electric field gradients, 2 runs (22 atoms): 37 s (216 k-points) and 51 s (480 k-points) on 16 vCPUs."]}}